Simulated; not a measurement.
{"formula": "CaSi2O5", "space_group": "C2/c", "property": "the elastic constants, and the bulk, shear and Young's moduli, in a hybrid", "method": {"name": "small strains in a hybrid, starting from the crystal as relaxed in B3LYP", "program": "dft", "run_in": "B3LYP", "as_run": ["The DFT code strained the relaxed crystal in B3LYP. Its stresses are corrected for a coarse k-mesh by runs of r²SCAN."], "by_quantity": ["bulk modulus: B3LYP, Hill's mean"], "in_general": "The crystal is strained slightly along each independent direction, in the hybrid that relaxed it and its own magnetic order. Each cell's atoms are relaxed on a coarse k-mesh, and r²SCAN's change of stress on a fine one corrects for that, except in a magnetic or correlated insulator, or where a strain nearly closes r²SCAN's gap. The moduli are Hill's means at 0 K. The DFT code relaxes the crystal and each strained cell's atoms, and gives the stresses. Our own scripts combine them and fit the constants."}, "notes": ["The DFT code strained the relaxed crystal in B3LYP. Its stresses are corrected for a coarse k-mesh by runs of r²SCAN."], "structure": {"cell": {"a": 6.426, "b": 8.436, "c": 6.617, "beta": 113.82}, "sites": [["Ca", "4e", 0, 0.3269, 0.25], ["Si", "4a", 0, 0, 0], ["Si", "4e", 0, 0.6849, 0.25], ["O", "4e", 0, 0.0581, 0.25], ["O", "8f", 0.0924, 0.2014, 0.603], ["O", "8f", 0.1982, 0.4345, 0.9082]], "relaxed_in": "B3LYP", "starting_structure": "a guess that was made from an entry of the Crystallography Open Database, and that a learned potential may have relaxed"}, "values": {"bulk_modulus_in_GPa": 173, "shear_modulus_in_GPa": 86, "Young's_modulus_in_GPa": 221}, "notes_on_the_results": {"notes": ["Elastic constants in GPa (atoms relaxed under strains of about 1%, x along a and y in the plane of a and b): C₁₁ = 256, C₁₂ = 90.5, C₁₃ = 90.6, C₂₂ = 405, C₂₃ = 116, C₃₃ = 363, C₄₄ = 41.2, C₅₅ = 107, C₆₆ = 96.8, C₁₅ = 44.8, C₂₅ = 9.5, C₃₅ = −6.6, C₄₆ = 21.8.", "A polycrystal, by Hill's mean: bulk modulus 173 GPa, shear modulus 85.7 GPa, Young's modulus 221 GPa, Poisson's ratio 0.29.", "Held at B3LYP's lattice and not its own, and with its atoms relaxed, r²SCAN gives a bulk modulus of 168 GPa and a shear modulus of 82.9 GPa."]}, "run_times": {"this_calculation": ["r²SCAN relaxation in a fixed cell for the elastic constants, 9 runs (16 atoms, 120 k-points): from 9 s (3 steps) to 19 s (5 steps) on 16 vCPUs, summing to 2.1 min.", "B3LYP relaxation in a fixed cell for the elastic constants, 8 runs (16 atoms, 3×3×3 k-mesh): from 8 s (2 steps) to 18 s (4 steps) on 16 vCPUs, summing to 94 s.", "r²SCAN single point for the elastic constants, 13 runs (16 atoms): from 6 s (3×3×3 k-mesh) to 17 s (120 k-points) on 4 vCPUs (AMD EPYC), summing to 2.0 min.", "r²SCAN single point for the elastic constants, 3 runs (16 atoms, 120 k-points): 6 to 8 s each on 16 vCPUs, summing to 22 s.", "Together these used 73 vCPU-minutes."]}}